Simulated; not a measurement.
{"material": "Y on ZnSe(001)", "family": "semiconductors under one contact", "design": {"semiconductor": "ZnSe", "face": "(001)", "contact": "Y"}, "name": "Y on ZnSe(001)", "semiconductor": "ZnSe", "semiconductor_face": "(001)", "contact": "Y", "contact_structure": "hcp", "contact_space_group": "P6_3/mmc", "spin": "none, so any magnetic order is left out", "terminating_element": null, "segregated_element": null, "method": "Periodic cells of alternating semiconductor and contact, each with two interfaces and its own orientation of the contact, which takes the strain. The learned potential PET-MAD chose each cell's endings and arrangement. Our DFT code then relaxed all but the semiconductor's middle in r²SCAN (PAW, 480 eV). A barrier joins r²SCAN's Fermi level to the bulk's HSE06 band edges through the electrostatic potential in that middle, with spin–orbit coupling in the valence edge. It and the interface energy are means of the cell's two interfaces. The interface energy is against the bulk semiconductor and the strained contact, whose strain energy is the learned potential's, at the chemical potentials given, which are in the middle of any range that is left free, and against the pure element for any added atoms. That with no reservoir has each cell at the potentials that favour it least, of those that the two crystals allow. A relaxation has settled once its forces are under 0.12 eV/Å and the next step promises under 0.03 eV, or once they are under 0.35 eV/Å and two steps have gained under 0.03 eV.", "check_against_measurements": {"summary": "The calculated electron barriers were compared with 84 published values, for cleanly laid metals and a few silicides on 16 semiconductors, and their difference between two semiconductors under one contact was 0.42 eV off (root mean square), or 0.38 eV without two partly finished cases. Diamond, SiC, GaN and ZnO were then set aside, as their barriers had been 0.6 to 1.2 eV off in separate checks of changing the contact, and on the other eleven it was 0.30 eV off, against 0.58 eV for predicting none, with barriers that were 0.16 eV too low on average, and nearly 0.4 eV on ZnS, ZnTe and CdTe. The difference between two contacts on one III–V crystal was worse than predicting none, and so was that between two nitrides or other such compounds on Si or Ge. On Ge, counting a later comparison, six of the seven contacts that were calculated under 0.35 eV measure 0.49 to 0.60. The ordered alloys, InAs, GaSb, AlSb, AlP, BP, BAs, BeTe, CdSe, the polar faces of CdS, compound contacts on any of these but Si and Ge, hole barriers, interface energies and the effect of changing the face are unchecked.", "properties": {"electron barrier": {"bar": "missed, with an error in a change of 0.42 eV, against a bar of 0.40 and 1.50 for predicting no change, once two partly finished cases are counted", "least_change_taken_as_resolved": "0.45 eV"}}, "failed": {"a barrier's change between two contacts on one III–V crystal": "an error in a change of 0.22 eV, against a bar of 0.40 and 0.17 for predicting no change", "a barrier's change between two nitrides or other such compounds on Si or Ge": "an error in a change of 0.36 eV, against a bar of 0.40 and 0.26 for predicting no change"}}, "notes": ["every interface is clean and at 0 K; the search lets the outer 3 to 4 Å of each crystal mix, which for a reactive metal can take up most or all of the contact, as that may be only 11 Å thick", "the search is short and can miss the lowest arrangement, and the barriers have no image lowering or band bending", "the k-mesh is shifted to leave out the zone's centre, so states at a band's very edge aren't sampled; a negative barrier means that the Fermi level lies in the band, and its size is rough", "VASP supplied the band edges' small steps from the k-mesh to the true extrema, and the spin–orbit shift"], "caution": "Some of these results are doubtful; see the notes after them.", "electron_barrier_eV": 0.16, "hole_barrier_eV": 2.13, "hse06_band_gap_eV": 2.29, "interface_energy_J_per_m2": -3.67, "interface_energy_with_no_reservoir_J_per_m2": -2.92, "values_are": "means over the cells", "cells_without_a_result": 0, "barrier_standard_error_eV": 0.14, "barrier_standard_error_is": "from the 0.14 eV by which such a contact's cells usually scatter", "chemical_potentials_against_the_elements_eV": {"Zn": -0.85, "Se": -0.85, "Y": 0.0}, "cells": [{"contact_face": "(10-10)", "contact_strains_percent": [2.6, -0.5], "area_angstrom2": 64.2, "formula": "Se38Y27Zn31", "electron_barrier_eV": 0.16, "hole_barrier_eV": 2.13, "interface_energy_J_per_m2": -3.67, "rough_electron_barriers_at_the_semiconductors_upper_and_lower_faces_from_the_field_in_its_middle_eV": [0.1, 0.23], "depth_of_the_deepest_atom_whose_bonding_differs_from_the_bulks_angstrom": 5.6, "k_mesh": [6, 2, 1], "largest_force_eV_per_angstrom": 0.069, "relaxation_settled": true, "thickest_mixed_layer_angstrom": 7.2, "contact_atoms": 27, "contact_atoms_over_3.6_angstrom_from_the_semiconductors": 0, "structure_from_the_learned_potential": {"lattice_angstrom": [[4.007, 4.007, 0.0], [-8.015, 8.015, 0.0], [-0.331, -0.937, 36.736]], "species": ["Se", "Y", "Y", "Y", "Zn", "Y", "Y", "Se", "Zn", "Se", "Y", "Se", "Y", "Zn", "Se", "Y", "Y", "Se", "Se", "Se", "Zn", "Zn", "Zn", "Zn", "Se", "Se", "Se", "Se", "Zn", "Zn", "Zn", "Zn", "Se", "Se", "Se", "Se", "Zn", "Zn", "Zn", "Zn", "Se", "Se", "Se", "Se", "Zn", "Zn", "Zn", "Zn", "Se", "Se", "Se", "Se", "Zn", "Zn", "Zn", "Zn", "Se", "Se", "Se", "Se", "Zn", "Zn", "Zn", "Zn", "Se", "Se", "Se", "Se", "Zn", "Y", "Y", "Y", "Se", "Y", "Se", "Se", "Zn", "Se", "Y", "Y", "Zn", "Y", "Y", "Y", "Zn", "Se", "Se", "Y", "Y", "Y", "Y", "Y", "Y", "Y", "Y", "Y"], "cartesian_positions_angstrom": [[0.246, 3.09, -16.582], [0.133, 6.3, -15.962], [2.956, 4.2, -16.598], [-2.756, 9.628, -15.143], [1.206, 5.63, -13.474], [3.333, 3.764, -12.921], [-1.0, 7.465, -12.802], [1.351, 1.755, -12.599], [-0.073, 4.733, -11.484], [-2.946, 5.391, -12.25], [-4.774, 7.665, -12.244], [-2.793, 9.701, -12.015], [-2.288, 2.87, -10.777], [-1.006, 6.089, -9.693], [3.147, 4.48, -10.031], [0.975, 2.68, -9.537], [-3.208, 10.317, -9.264], [-5.258, 8.347, -9.222], [-1.696, 4.043, -8.325], [-1.69, 8.098, -8.455], [2.794, 4.005, -7.082], [-3.764, 3.993, -6.951], [-3.743, 7.946, -7.077], [0.398, 4.001, -6.889], [-0.05, 1.852, -5.718], [0.002, 6.031, -5.585], [-3.99, 6.034, -5.666], [-3.957, 10.061, -5.874], [-6.011, 6.011, -4.25], [2.004, 2.004, -4.25], [-2.004, 2.004, -4.25], [-2.004, 6.011, -4.25], [-6.011, 8.014, -2.834], [2.004, 4.007, -2.834], [-2.004, 4.007, -2.834], [-2.004, 8.014, -2.834], [0.0, 8.014, -1.417], [-4.007, 8.014, -1.417], [4.007, 4.007, -1.417], [0.0, 4.007, -1.417], [-4.007, 6.011, 0.0], [-4.007, 10.018, 0.0], [0.0, 2.004, 0.0], [0.0, 6.011, 0.0], [-2.004, 2.004, 1.417], [-2.004, 6.011, 1.417], [-2.004, 10.018, 1.417], [2.004, 2.004, 1.417], [-2.004, 4.007, 2.834], [-2.004, 8.014, 2.834], [-6.011, 8.014, 2.834], [2.004, 4.007, 2.834], [4.007, 4.007, 4.25], [0.0, 4.007, 4.25], [0.0, 8.014, 4.25], [-4.007, 8.014, 4.25], [-0.113, 1.999, 5.65], [0.002, 6.023, 5.674], [-3.916, 6.005, 5.653], [-3.987, 10.013, 5.728], [1.846, 2.052, 6.993], [-1.947, 5.979, 7.129], [-5.825, 5.941, 7.07], [-2.068, 2.059, 7.165], [-5.924, 8.027, 8.452], [1.841, 4.013, 8.504], [-1.984, 4.057, 8.628], [-1.962, 7.937, 8.614], [-3.978, 9.881, 8.62], [-3.994, 12.078, 10.388], [-3.998, 4.002, 10.696], [-0.031, 4.099, 10.756], [-1.926, 1.977, 11.377], [-3.98, 8.094, 10.837], [-5.968, 6.078, 11.464], [-6.012, 10.166, 11.68], [-2.152, 6.131, 12.5], [-0.698, 4.147, 14.253], [1.054, 6.382, 13.929], [-5.349, 4.777, 13.979], [-4.124, 7.833, 14.139], [-3.736, 10.71, 13.556], [1.017, 1.926, 14.4], [-2.626, 5.73, 15.7], [-5.835, 7.163, 15.807], [2.745, 4.296, 15.221], [-0.163, 7.272, 16.325], [-5.267, 6.409, 18.604], [-7.644, 8.879, 17.676], [-2.321, 3.448, 18.696], [-4.328, 9.517, 16.893], [0.623, 4.45, 17.108], [-1.879, 6.999, 18.712], [-6.356, 8.148, 21.414], [-1.05, 2.519, 22.759], [-3.682, 5.034, 21.518]]}, "structure_relaxed_in_r2scan": {"lattice_angstrom": [[4.007, 4.007, 0.0], [-8.015, 8.015, 0.0], [-0.442, -1.151, 36.705]], "species": ["Se", "Y", "Y", "Y", "Zn", "Y", "Y", "Se", "Zn", "Se", "Y", "Se", "Y", "Zn", "Se", "Y", "Y", "Se", "Se", "Se", "Zn", "Zn", "Zn", "Zn", "Se", "Se", "Se", "Se", "Zn", "Zn", "Zn", "Zn", "Se", "Se", "Se", "Se", "Zn", "Zn", "Zn", "Zn", "Se", "Se", "Se", "Se", "Zn", "Zn", "Zn", "Zn", "Se", "Se", "Se", "Se", "Zn", "Zn", "Zn", "Zn", "Se", "Se", "Se", "Se", "Zn", "Zn", "Zn", "Zn", "Se", "Se", "Se", "Se", "Zn", "Y", "Y", "Y", "Se", "Y", "Se", "Se", "Zn", "Se", "Y", "Y", "Zn", "Y", "Y", "Y", "Zn", "Se", "Se", "Y", "Y", "Y", "Y", "Y", "Y", "Y", "Y", "Y"], "cartesian_positions_angstrom": [[0.042, 2.921, -16.433], [0.331, 6.41, -15.918], [2.796, 4.132, -16.631], [-2.792, 9.7, -15.325], [1.243, 5.686, -13.362], [3.296, 3.802, -12.823], [-1.03, 7.559, -12.85], [1.336, 1.765, -12.575], [0.011, 4.736, -11.398], [-2.912, 5.455, -12.333], [-4.776, 7.684, -12.193], [-2.816, 9.744, -11.977], [-2.28, 2.888, -10.753], [-0.956, 6.086, -9.649], [3.144, 4.527, -9.956], [1.028, 2.638, -9.534], [-3.224, 10.362, -9.237], [-5.225, 8.321, -9.216], [-1.712, 4.075, -8.279], [-1.694, 8.101, -8.436], [2.742, 3.955, -7.152], [-3.769, 4.008, -6.964], [-3.725, 7.965, -7.063], [0.336, 3.986, -6.857], [-0.053, 1.81, -5.709], [0.004, 6.039, -5.571], [-3.991, 6.045, -5.645], [-3.974, 10.062, -5.816], [-6.011, 6.011, -4.25], [2.004, 2.004, -4.25], [-2.004, 2.004, -4.25], [-2.004, 6.011, -4.25], [-6.011, 8.014, -2.834], [2.004, 4.007, -2.834], [-2.004, 4.007, -2.834], [-2.004, 8.014, -2.834], [0.0, 8.014, -1.417], [-4.007, 8.014, -1.417], [4.007, 4.007, -1.417], [0.0, 4.007, -1.417], [-4.007, 6.011, 0.0], [-4.007, 10.018, 0.0], [0.0, 2.004, 0.0], [0.0, 6.011, 0.0], [-2.004, 2.004, 1.417], [-2.004, 6.011, 1.417], [-2.004, 10.018, 1.417], [2.004, 2.004, 1.417], [-2.004, 4.007, 2.834], [-2.004, 8.014, 2.834], [-6.011, 8.014, 2.834], [2.004, 4.007, 2.834], [4.007, 4.007, 4.25], [0.0, 4.007, 4.25], [0.0, 8.014, 4.25], [-4.007, 8.014, 4.25], [-0.113, 2.008, 5.64], [0.016, 6.028, 5.654], [-3.919, 6.013, 5.634], [-3.989, 10.025, 5.726], [1.832, 2.087, 7.015], [-1.94, 6.026, 7.111], [-5.809, 5.988, 7.092], [-2.067, 2.089, 7.189], [-5.939, 8.07, 8.463], [1.84, 4.046, 8.498], [-1.976, 4.109, 8.584], [-1.955, 7.99, 8.552], [-3.995, 9.967, 8.589], [-4.001, 12.098, 10.474], [-3.979, 4.016, 10.647], [-0.055, 4.107, 10.773], [-2.005, 2.017, 11.291], [-3.994, 8.146, 10.799], [-5.954, 6.077, 11.429], [-5.99, 10.208, 11.674], [-2.319, 6.067, 12.567], [-0.584, 4.083, 14.273], [1.217, 6.318, 13.949], [-5.386, 4.68, 13.934], [-4.229, 7.795, 14.047], [-3.662, 10.669, 13.623], [1.107, 1.823, 14.418], [-2.619, 5.694, 15.659], [-5.745, 7.167, 15.874], [2.791, 4.183, 15.288], [-0.13, 7.238, 16.262], [-5.128, 6.37, 18.658], [-7.644, 8.801, 17.741], [-2.238, 3.408, 18.69], [-4.222, 9.42, 17.07], [0.607, 4.472, 17.034], [-1.732, 6.922, 18.7], [-6.549, 7.931, 21.405], [-1.207, 2.472, 22.844], [-3.728, 4.941, 21.439]]}}], "notes_on_the_results": {"notes": ["in cell 1 the two interfaces together are rich in the semiconductor's anions, as the search could choose among a face's endings and add atoms; a real contact with fewer to draw on could have another barrier", "in cell 1 none of the contact's atoms is clear of the semiconductor's, so the Fermi level is the reacted layer's, which needn't be a metal", "at electron barriers under 0.22 eV the Fermi level is inside r²SCAN's own conduction band, whose electrons may hold the barrier up", "in its cell the two crystals have mixed, so the interface isn't abrupt: the barrier there is that of the mixed layer found, and not of the contact's own crystal and face, and the interface energy includes the heat of that reaction, as far as this thin cell and short search let it go", "the search could add or remove atoms at the chemical potentials given, as if from a reservoir, and the interface energy includes what that gained; had the two crystals been their only source, with pure elements left over, the same cells would give −2.92 J/m², or less if those elements reacted in turn", "the calculated gap is 0.2 to 0.4 eV narrower than the measured one"]}, "run_times": ["structure search with the learned potential PET-MAD, 2 runs (96 to 142 atoms): 330 to 474 s each on 16 vCPUs (Intel Xeon).", "r²SCAN relaxation in our DFT code (96 atoms): 350 s on 16 vCPUs (Intel Xeon).", "r²SCAN single point in our DFT code (96 atoms): 348 s on 16 vCPUs (AMD EPYC)."]}